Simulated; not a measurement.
{"formula": "Pb2Ir2O7", "space_group": "Fd-3m", "property": "orbital make-up of the electronic states", "method": {"name": "r²SCAN, with Löwdin's projections of the states", "program": "our DFT code", "known_error": "In our tests on 61 crystals, our DFT code and VASP agreed within 0.05 eV on a centre and 1 point on a share nine times in ten, but another choice of orbitals often changes a share by 10 to 60% of itself, and typically moves a centre by 0.1 eV, or by 0.3 for an early metal's d and 0.7 for a metal's p."}, "notes": ["Our DFT code projects the states on free atoms' orbitals, made orthogonal by Löwdin's method, and our own script averages over energy, so counts and shares are approximate.", "A shell's centre is the mean energy of the middle 80% of its filled states, over all its element's atoms, and its marks are the means around their 10% and 90% points. Its count includes its share of the bonds, so a formally empty shell has one too.", "What a shell has below the lowest energy that is counted, as in the 2s bands of N, O and F, is left out, so its count can be short.", "Energies are from the valence-band top, and states are counted down to −12 eV, or −17 for Pb 6s. A shell may have gaps between its marks, so its centre is a mean and needn't be a level. Weight in a distant band can pull a mark far out, and the centre too.", "The shares of the highest filled and the lowest empty state are means over any states that are degenerate with them. Those within 0.3 eV can differ, since a flatter band nearby can outweigh that state.", "The rest of the states lies in shells that aren't named, such as most elements' outer s, or in no orbital, as between the atoms. Most metals' empty p shells aren't projected on, so their neighbours' counts and shares take in part of that weight.", "These states are calculated without spin–orbit coupling, which would split Ir 5d and Pb 6p."], "caution": "The crystal's structure or ground state is in some doubt; see the notes after the results.", "structure": {"origin_choice": 2, "cell": {"a": 10.273}, "sites": [["Pb", "16c", 0, 0, 0], ["Ir", "16d", 0.5, 0.5, 0.5], ["O", "8a", 0.125, 0.125, 0.125], ["O", "48f", 0.4207, 0.125, 0.125]], "relaxed_in": "r²SCAN", "starting_structure": "a calculated one from the Alexandria database"}, "values": {"filled_shells": {"Pb 6s": {"electrons_per_atom": 1.5, "centre_eV": -6.8, "lower_mark_eV": -9.0, "upper_mark_eV": -1.2}, "Pb 6p": {"electrons_per_atom": 0.9, "centre_eV": -4.64, "lower_mark_eV": -7.2, "upper_mark_eV": -0.7}, "Ir 5d": {"electrons_per_atom": 6.7, "centre_eV": -3.31, "lower_mark_eV": -7.5, "upper_mark_eV": -0.5}, "O 2p": {"electrons_per_atom": 4.8, "centre_eV": -4.62, "lower_mark_eV": -7.7, "upper_mark_eV": -1.8}}, "shares_within_0.3_eV_of_the_valence_band_top_percent": {"Ir 5d": 61, "O 2p": 30, "Pb 6p": 7, "Pb 6s": 2, "the rest": 1}, "shares_within_0.3_eV_of_the_conduction_band_bottom_percent": {"O 2p": 46, "Ir 5d": 37, "Pb 6s": 12, "Pb 6p": 1, "the rest": 4}, "shares_of_the_highest_filled_state_percent": {"Ir 5d": 64, "O 2p": 27, "Pb 6p": 9}, "shares_of_the_lowest_empty_state_percent": {"Ir 5d": 45, "O 2p": 36, "Pb 6s": 7, "the rest": 12}}, "ground_state": {"method": "r²SCAN", "program": "our DFT code", "energy_above_hull_meV_per_atom": 0, "magnetic_order": "none"}, "notes_on_the_results": {"notes": ["The remaining notes are on the crystal's structure and ground state.", "In r²SCAN, a gap as narrow as this crystal's is often half the real one, or less."]}, "run_times": {"this_property": ["Our DFT code, r²SCAN single point with density of states (22 atoms, 5×5×5 k-mesh, 10×10×10 k-mesh for the density of states): 39 s on 16 vCPUs (Intel Xeon)."]}}